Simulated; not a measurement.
{"formula": "ZrS2", "space_group": "P2_1/m", "property": "spin–orbit splittings at the band edges", "method": {"name": "r²SCAN with spin–orbit coupling", "program": "dft", "known_error": "In our tests on 11 semiconductors with no atom heavier than tellurium, r²SCAN's split-off energies were typically 5% under the measured ones (in Carrier and Wei, arXiv:cond-mat/0403409), while its gaps are usually too narrow, and its spin splittings have had only one test against measurement (Sakano et al., arXiv:1205.3005)."}, "notes": ["The bands, and so the gap, were made self-consistent with spin–orbit coupling, with no atom moved.", "The crystal has an inversion, which with time reversal keeps every level twofold, so no band's spins are split.", "Coordinates of k are in the reciprocal axes of the conventional cell.", "The remaining notes are on the crystal's structure and ground state.", "The gap in r²SCAN is typically 20 to 30% too narrow, by our tests."], "structure": {"cell": {"a": 5.102, "b": 3.85, "c": 6.597, "beta": 107.95}, "sites": [["Zr", "2e", 0.1395, 0.25, 0.2739], ["S", "2e", 0.725, 0.25, 0.4319], ["S", "2e", 0.7326, 0.25, 0.9337]], "relaxed_in": "r²SCAN", "starting_structure": "a calculated one from the Alexandria database"}, "values": {"r²SCAN_gap_without_the_coupling_eV": 1.34, "r²SCAN_gap_with_the_coupling_eV": 1.34, "valence_top_at": "Γ", "conduction_bottom_at": "zone-boundary point k = (0.5, 0, 0)", "valence_spin_splitting_meV": 0, "valence_spin_splitting_coefficient_α_eV_Å": 0, "conduction_spin_splitting_meV": 0, "conduction_spin_splitting_coefficient_α_eV_Å": 0}, "measured": ["Measured on ZrS2 (1T octahedral layered, P-3m1): band gap 1.68 eV.", "Measured on ZrS2 (P-3m1): band gap 1.82 eV."], "ground_state": {"method": "r²SCAN", "program": "dft", "energy_above_hull_meV_per_atom": 27, "magnetic_order": "none"}, "notes_on_the_results": {"notes": ["Without the coupling, neither edge is a threefold level that lies clear of the other bands, so no split-off energy is given.", "The remaining notes are on the crystal's structure and ground state.", "The crystal lies 27 meV per atom above another structure of this formula, one from the Materials Project in space group P-3m1."]}, "run_times": {"this_property": ["r²SCAN+SOC single point with band energies (6 atoms, 72 k-points, with a search for the band edges over many further k-points): 5 s on 16 vCPUs (AMD EPYC)."]}}